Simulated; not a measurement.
{"material": "amorphous Si₄₇Al₃₀Y₂₃ oxynitride with 13% N", "family": "silicate, aluminate and oxynitride glasses", "design": {"Al": 30, "Mg": 0, "Sr": 0, "La": 0, "Y": 23, "Sc": 0, "Ta": 0, "Ti": 0, "nitrogen": 13}, "nominal_atomic_percent": {"Si": 17.88, "Al": 11.41, "Y": 8.75, "O": 53.91, "N": 8.05}, "method": "A learned potential (a NEP fitted to r²SCAN) cooled 16 melts of about 397 atoms from 3755 K at 7 K/ps in LAMMPS. Anions were kept from pairing in the melts, and any percentage of N in the name is of the anions. The densities and neighbours are the potential's, at 300 K, over the 16 that stayed amorphous. The mean coordination counts the anions around a cation, which lie within 2.4 Å of Al, 2.1 Å of Si and 3 Å of Y, or 0.1 Å more for nitrogen. The neighbours are counted in the same way. The rest are means over small cells, which the potential quenched faster. r²SCAN in the DFT code relaxed the atoms without spin, in a cell whose volume the potential had set, and HSE06 was run on the result. A gap lies between a cell's highest filled and lowest empty levels at Γ, so tail and defect states count. The formation energy is from the elements' crystals and O₂ and N₂ molecules, with no correction. The quench is many orders of magnitude faster than any real melt's, and the glass has no hydrogen or pores, so a deposited film may be denser or lighter. This composition may crystallise, unmix or lose nitrogen when it is really melted.", "check_against_measurements": {"summary": "This method's density was compared with 56 measurements on bulk silicate, aluminate and oxynitride glasses, of which 23 were new after the potential's last refit. It was 4% low on average and 11% low at worst, in the only glass with Ta, and a change between two glasses was off by 3.7% (root mean square). Only one glass had Ti, and every one with nitrogen also had Mg, Sr, Sc, Y or La. The number density is the same quantity over the known mean mass, so it has the same errors. No deposited film was compared, and nor was any gap, formation energy or coordination number.", "properties": {"density": {"bar": "met", "least_change_taken_as_resolved": "8%"}, "number density": {"bar": "met", "least_change_taken_as_resolved": "8%"}}}, "density_g_per_cm3": {"mean": 3.286, "standard_error": 0.01}, "atoms_per_nm3": {"mean": 77.198, "standard_error": 0.219}, "mean_coordination": {"mean": 4.684, "standard_error": 0.011}, "formation_energy_ev_per_atom": {"mean": -2.918, "standard_error": 0.013}, "r2scan_gap_ev": {"mean": 3.903, "standard_error": 0.119}, "hse06_gap_ev": {"mean": 4.843, "standard_error": 0.112}, "each_glass_density_g_per_cm3": [3.263, 3.327, 3.342, 3.285, 3.26, 3.348, 3.292, 3.239, 3.236, 3.299, 3.32, 3.287, 3.282, 3.233, 3.325, 3.236], "neighbours": {"Al": {"O": {"number": 3.693, "distance_angstrom": 1.805}, "N": {"number": 0.532, "distance_angstrom": 1.886}}, "Si": {"O": {"number": 3.135, "distance_angstrom": 1.643}, "N": {"number": 0.873, "distance_angstrom": 1.716}}, "Y": {"O": {"number": 6.02, "distance_angstrom": 2.391}, "N": {"number": 0.644, "distance_angstrom": 2.509}}}, "small_cells": {"asked": 6, "relaxed": 6, "with_hse06": 6, "whose_relaxation_ended_early": 0, "with_crystalline_order": 0}, "run_times": ["a learned potential's quench at 7 K/ps in LAMMPS, 4 melts to a run, 4 runs (397 atoms): 3,627 to 3,814 s each on 4 vCPUs (AMD EPYC).", "a learned potential's quench of 6 small cells in LAMMPS (79 atoms): 182 s on 4 vCPUs (AMD EPYC).", "r²SCAN relaxation, 6 runs (79 to 81 atoms): 24 to 62 s each on 16 vCPUs (Intel Xeon).", "r²SCAN single point, 6 runs (79 to 81 atoms): 6 to 15 s each on 16 vCPUs (Intel Xeon).", "HSE06 single point, 6 runs (79 to 81 atoms): 18 to 45 s each on 16 vCPUs (Intel Xeon)."]}